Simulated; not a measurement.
{"formula": "ZnBeS2", "space_group": "R3m", "property": "lattice thermal conductivity", "of": {"temperature_K": 600}, "method": {"name": "the phonons' Boltzmann equation with three-phonon, four-phonon and isotope scattering, and wave-like tunnelling between branches, on forces from r²SCAN", "program": "The DFT code, phono3py 4.13 and FourPhonon 1.3, with our own scripts for the force constants", "known_error": "In our test of r²SCAN near 300 K on 44 crystals that are bonded in three dimensions, it lay typically 13% above single crystals' measured values and 50% above polycrystals', and one in ten was off by a factor of 2."}, "notes": ["Zn and Be are ordered here on sites with like surroundings, over which a real sample may mix them at random. The conductivity is the ordered model's. Scattering by disorder is left out, so the disordered alloy's may be several times lower, above all where it mixes unlike masses.", "The conductivity is a mean over directions, for the perfect lattice as it is at 0 K, whether or not that survives to this temperature.", "The force constants were fitted to the forces in 150 randomly displaced supercells, with Born charges found by perturbation theory with r²SCAN.", "The strongest bonds set the cubic forces' share, which says little of a loosely held atom.", "The carriers' medians are weighted by the heat that each mode carries, and that of the free path needn't be the product of the other two. These medians follow whichever modes still carry the heat, so more scattering can raise them.", "Branches are counted from the lowest at each wavevector.", "The phonons' mesh has 3,249 wavevectors, and a listed mode's share of the heat is that of all its equivalent wavevectors together. The modes nearest Γ also stand for the longer waves that the mesh misses, so their shares, and those of the lowest frequencies, depend on the mesh.", "Tunnelling between branches is in the conductivity, and is left out of the shares of the heat and of the medians.", "The grains' walls are taken to scatter every phonon. The values by axis within one grain include tunnelling.", "An element's sites are numbered in the order in which the structure lists them.", "Wavevectors q are in the reciprocal axes of the conventional cell.", "The remaining notes are on the crystal's structure and ground state.", "The gap in r²SCAN is typically 20 to 30% too narrow, by our tests."], "values": {"conductivity_W_per_m_K": 11, "conductivity_by_axis_W_per_m_K": {"a": 12, "b": 12, "c": 9.4}, "isotopically_pure_conductivity_W_per_m_K": 12, "conductivity_in_100_nm_grains_W_per_m_K": 6.6, "conductivity_by_axis_within_one_100_nm_grain_W_per_m_K": {"a": 7.6, "b": 7.6, "c": 4.5}, "frequency_below_which_heat_is_carried_in_100_nm_grains_cm-1": {"50%": 102, "90%": 229}, "percent_of_heat_by_the_lowest_three_branches_in_100_nm_grains": 65, "lattice_thermal_diffusivity_mm2_per_s": 4.9, "isochoric_heat_capacity_MJ_per_m3_K": 2.32, "heat_carriers": {"median_free_path_nm": 47, "median_speed_km_per_s": 3.4, "median_lifetime_ps": 13, "percent_of_heat_capacity_that_carries_half_the_heat": 0.97}, "frequency_below_which_heat_is_carried_cm-1": {"50%": 71, "90%": 205}, "percent_of_heat_by_frequency_cm-1": {"0 to 25": 14, "25 to 50": 21, "50 to 75": 18, "75 to 100": 14, "100 to 125": 8, "125 to 150": 5, "150 to 175": 4, "175 to 200": 4, "200 to 225": 4, "225 to 250": 3, "over 250": 4}, "percent_of_heat_by_branch": {"1": 31, "2": 24, "3": 23, "4": 10, "5": 8, "6": 1, "7 to 12": 2}, "modes_that_carry_the_most_heat": [{"branch": 1, "at": "q = (1/19, 0, 0)", "equivalent_wavevectors": 6, "frequency_cm-1": 20, "speed_km_per_s": 3.7, "lifetime_ps": 310, "percent_of_heat": 7.2}, {"branch": 3, "at": "q = (1/19, 0, 0)", "equivalent_wavevectors": 6, "frequency_cm-1": 37, "speed_km_per_s": 6.6, "lifetime_ps": 52, "percent_of_heat": 3.8}, {"branch": 2, "at": "q = (1/19, 0, 0)", "equivalent_wavevectors": 6, "frequency_cm-1": 21, "speed_km_per_s": 3.8, "lifetime_ps": 140, "percent_of_heat": 3.3}, {"branch": 1, "at": "q = (0, 1/19, 1/3)", "equivalent_wavevectors": 6, "frequency_cm-1": 25, "speed_km_per_s": 2.9, "lifetime_ps": 190, "percent_of_heat": 2.6}, {"branch": 3, "at": "q = (1/19, 0, 1/3)", "equivalent_wavevectors": 6, "frequency_cm-1": 53, "speed_km_per_s": 6.3, "lifetime_ps": 34, "percent_of_heat": 2.3}, {"branch": 1, "at": "q = (1/19, 0, 1/3)", "equivalent_wavevectors": 6, "frequency_cm-1": 32, "speed_km_per_s": 3.9, "lifetime_ps": 78, "percent_of_heat": 2.0}, {"branch": 2, "at": "q = (0, 0, 1/3)", "equivalent_wavevectors": 2, "frequency_cm-1": 21, "speed_km_per_s": 3.3, "lifetime_ps": 250, "percent_of_heat": 2.0}, {"branch": 1, "at": "q = (0, 0, 1/3)", "equivalent_wavevectors": 2, "frequency_cm-1": 21, "speed_km_per_s": 3.3, "lifetime_ps": 250, "percent_of_heat": 2.0}], "heat_capacity_weighted_anharmonic_linewidth_percent_of_frequency": 2.0, "cubic_forces_at_classical_thermal_displacements_percent_of_harmonic": 25, "four_phonon_percent_of_heat_carrying_phonons_scattering": 13, "tunnelling_percent_of_conductivity": 1}, "structure": {"cell": {"a": 3.629, "c": 17.867}, "sites": [["Zn", "3a", 0, 0, 0], ["Be", "3a", 0, 0, 0.4994], ["S", "3a", 0, 0, 0.1297], ["S", "3a", 0, 0, 0.6162]], "relaxed_in": "r²SCAN", "starting_structure": "a calculated one from the Materials Project"}, "ground_state": {"method": "r²SCAN", "program": "dft", "energy_above_hull_meV_per_atom": 51, "magnetic_order": "none"}, "notes_on_the_results": {"notes": ["The conductivity would be 17% higher without four-phonon scattering, and 2% lower in the relaxation-time approximation.", "Our own correction for the longest sound waves, which phono3py's mesh samples poorly, gives 12% of the conductivity.", "By the fitted force constants, the lowest optical mode at Γ is 116 cm⁻¹, moving the atoms mostly perpendicular to c, with 60% of its kinetic energy on S (56% on S1), 26% on Zn and 14% on Be; and the lowest mode of the waves that double the cell, at q = (0, 0, 3/2), is 65 cm⁻¹, moving the atoms mostly perpendicular to c, with 69% of its kinetic energy on Zn and 30% on S (27% on S2). A mode can be low because its atoms are heavy, so these shares needn't show which atom is held most loosely.", "A separate calculation of its harmonic spectrum, by frozen waves, found no imaginary mode at its own wavevectors."]}, "run_times": {"this_property": ["Drawing of randomly displaced supercells: 1 s on 4 vCPUs (AMD EPYC).", "r²SCAN single point, 14 runs (32 atoms): from 4 s (18 k-points) to 14 s (36 k-points) on 16 vCPUs, summing to 2.0 min.", "r²SCAN single point, 140 runs: from 9 s (16 atoms, 3×3×3 k-mesh) to 25 s (32 atoms, 15 k-points) on 4 vCPUs (Intel Xeon), summing to 33 min.", "r²SCAN DFPT permittivity and Born charges with their ground state (4 atoms, 196 k-points, further k-points of its own for the field's response): 7 s on 16 vCPUs (Intel Xeon).", "phono3py and FourPhonon, phonon Boltzmann transport with three-phonon scattering and randomly sampled four-phonon processes, after a fit of force constants to given forces (4 atoms, 3,249 three-phonon q-points): 2.4 min on 16 vCPUs (AMD EPYC).", "Together these used 3.4 vCPU-hours."]}}